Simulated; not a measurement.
{"formula": "Li6ZnF8", "space_group": "Fm-3m", "property": "refractive index and optical absorption", "method": {"name": "r²SCAN by independent particles, moved to HSE06's gap, without excitons, local fields, phonons or spin–orbit coupling", "program": "dft", "known_error": "In our tests on 54 crystals with direct gaps over 1.2 eV, it missed the refractive index measured below the gap by 3% on average, while Abbe numbers were about a quarter too high, and absorption near the edge was often only half the measured."}, "notes": ["The onsets rest on HSE06's gap, which is too narrow in such halides, and leave out excitons, which lower a real edge and so take back part of that error. In our tests on five, that gap lay from 1.5 eV under the measured edge of absorption to 0.3 above it.", "The remaining notes are on the crystal's structure and ground state.", "The gap of a halide in r²SCAN is typically 25 to 35% too narrow, by our tests."], "structure": {"cell": {"a": 8.158}, "sites": [["Li", "24d", 0, 0.25, 0.25], ["Zn", "4a", 0, 0, 0], ["F", "8c", 0.25, 0.25, 0.25], ["F", "24e", 0.2436, 0, 0]], "relaxed_in": "r²SCAN", "starting_structure": "a calculated one from the Alexandria database"}, "values": {"refractive_index_at_long_wavelengths": 1.4, "electronic_permittivity": 1.97, "refractive_index_at_589_nm": 1.41, "abbe_number": 120, "onset_of_direct_absorption_at_1_per_μm_eV": 9.96, "onset_above_band_gap_eV": 1.28, "onset_of_direct_absorption_at_10_per_μm_eV": 10.34, "direct_absorption_at_589_nm_per_μm": 0, "efficiency_of_an_ideal_solar_cell_0.5_μm_thick_by_direct_absorption_percent": 0.0}, "ground_state": {"method": "r²SCAN", "program": "dft", "energy_above_hull_meV_per_atom": 40, "magnetic_order": "none"}, "notes_on_the_results": {"notes": ["Every transition is moved up by 1.73 eV, which makes the least direct gap 8.68 eV, as in HSE06. That is also its band gap.", "The transition across r²SCAN's least direct gap, at Γ, is forbidden or nearly so: its Kane energy 2|p|²/m is under 0.01 eV. The first transition at that point whose mean Kane energy is 1 eV or more lies 1.48 eV higher.", "Direct absorption that is under 1 per μm, but can still matter in a thick piece, begins at the least direct gap of 8.68 eV.", "Up to 16 eV, the mean ε₂, smoothed by 0.1 eV, has peaks of 1.6 at 11.9 eV, 1.7 at 13.8 eV and 1.7 at 14.4 eV."]}, "run_times": {"this_property": ["HSE06 single point (15 atoms, 4×4×4 k-mesh): 16 s on 16 vCPUs (Intel Xeon).", "r²SCAN single point with independent-particle optics (15 atoms, 5×5×5 k-mesh, 82 bands, k·p interpolation between the k-points): 33 s on 4 vCPUs (Intel Xeon).", "r²SCAN single point with independent-particle optics (15 atoms, 5×5×5 k-mesh, 1 k-point for the optics, 28 empty bands): 8 s on 4 vCPUs (Intel Xeon).", "Together these used 7.0 vCPU-minutes."]}}